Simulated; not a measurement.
{"formula": "MoGaGe", "space_group": "Fdd2", "property": "orbital make-up of the electronic states", "method": {"name": "r²SCAN, with Löwdin's projections of the states", "program": "our DFT code", "known_error": "In our tests on 61 crystals, our DFT code and VASP agreed within 0.05 eV on a centre and 1 point on a share nine times in ten, but another choice of orbitals often changes a share by 10 to 60% of itself, and typically moves a centre by 0.1 eV, or by 0.3 for an early metal's d and 0.7 for a metal's p."}, "notes": ["Our DFT code projects the states on free atoms' orbitals, made orthogonal by Löwdin's method, and our own script averages over energy, so counts and shares are approximate.", "A shell's centre is the mean energy of the middle 80% of its filled states, over all its element's atoms, and its marks are the means around their 10% and 90% points. Its count includes its share of the bonds, so a formally empty shell has one too.", "Energies are from the Fermi level, and states are counted down to −17 eV. A shell may have gaps between its marks, so its centre is a mean and needn't be a level. Weight in a distant band can pull a mark far out, and the centre too.", "Densities of states are of both spins, and are converged to about 5%, except beside narrow peaks and in dips. Those at the Fermi level are averaged over about 0.1 eV, so beside a steep edge they take in its tail.", "The rest of the states lies in shells that aren't named, such as most elements' outer s, or in no orbital, as between the atoms. Most metals' empty p shells aren't projected on, so their neighbours' counts and shares take in part of that weight."], "caution": "The crystal's structure or ground state is in some doubt; see the notes after the results.", "structure": {"cell": {"a": 4.863, "b": 8.78, "c": 8.46}, "sites": [["Mo", "8a", 0, 0, 0], ["Ga", "8a", 0, 0, 0.3356], ["Ge", "8a", 0, 0, 0.6622]], "relaxed_in": "r²SCAN", "starting_structure": "a calculated one from the Alexandria database"}, "values": {"filled_shells": {"Mo 4d": {"electrons_per_atom": 5.5, "centre_eV": -2.46, "lower_mark_eV": -6.1, "upper_mark_eV": -0.6}, "Ga 4s": {"electrons_per_atom": 1.0, "centre_eV": -6.89, "lower_mark_eV": -11.2, "upper_mark_eV": -2.8}, "Ga 4p": {"electrons_per_atom": 2.1, "centre_eV": -4.39, "lower_mark_eV": -10.6, "upper_mark_eV": -1.4}, "Ge 4s": {"electrons_per_atom": 1.2, "centre_eV": -9.0, "lower_mark_eV": -11.9, "upper_mark_eV": -3.8}, "Ge 4p": {"electrons_per_atom": 2.6, "centre_eV": -4.15, "lower_mark_eV": -8.6, "upper_mark_eV": -1.6}}, "states_at_the_fermi_level_per_eV_per_atom": 0.59, "mean_states_per_eV_per_atom_in_ranges_from_the_fermi_level": {"−1.5 to 0 eV": 0.43, "−0.3 to 0 eV": 0.5, "0 to 0.3 eV": 0.73, "0 to 1.5 eV": 0.29}, "shares_at_the_fermi_level_percent": {"Mo 4d": 83, "Ga 4p": 7, "Ge 4p": 6, "Ge 4s": 1, "Ga 4s": 1, "the rest": 2}, "states_at_the_fermi_level_per_eV_per_atom_of_its_element": {"Mo 4d": 1.47, "Ga 4s": 0.015, "Ga 4p": 0.11, "Ge 4s": 0.017, "Ge 4p": 0.11}}, "ground_state": {"method": "r²SCAN", "program": "our DFT code", "energy_above_hull_meV_per_atom": 31, "magnetic_order": "none"}, "notes_on_the_results": {"notes": ["Within 1.5 eV of the Fermi level the density of states, per eV and atom and averaged over about 0.1 eV, is highest (0.81) at the lower end of that range. Unaveraged, it is under 0.002, as in a gap or a very light band, from about +0.68 to +1.13 eV.", "The remaining notes are on the crystal's structure and ground state.", "Another structure of this formula, one built by analogy with a form of MoAlGe, in space group P3_212, lies 11 meV per atom below the crystal."]}, "run_times": {"this_property": ["Our DFT code, r²SCAN single point with density of states (6 atoms, 9×9×9 k-mesh, 17×17×17 k-mesh for the density of states): 73 s on 16 vCPUs (Intel Xeon)."]}}